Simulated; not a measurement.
{"property": "energy of a planar fault", "host": "SiC", "host_structure": "zinc-blende", "fault": "coherent twin boundary on (1 1 1)", "condition": "10×10²⁰ free electrons per cm³", "series": ["The coherent twin boundary on (1 1 1) in zinc-blende SiC, by free carriers"], "definition": "The energy is the excess over the perfect crystal, for each unit of the fault's area. The twin is a rotated one, which keeps the crystal's polarity. The carriers have a uniform background of opposite charge in place of dopants, in the neutral crystal's lattice. The smearing weakens their binding, and a deep level can draw only on the carriers of this short cell.", "method": "r²SCAN, with plane waves and PAW, in a periodic cell of 56 atoms with no vacuum, and two boundaries in its 70 Å. The stacking defines the structure, so none was searched for. The atoms and the cell relaxed along the normal, keeping the threefold symmetry. The plane waves faded out smoothly about a cutoff of 390 eV, with Gaussian smearing of 0.1 eV, and energies are taken to zero width. It was relaxed on 17×17×1 k-points, and its energy is on 33×33×2. The DFT code's search for lower electronic states ran on each final structure, and included magnetic ones. HSE06, PBEsol and LDA repeated it as single points on r²SCAN's structures, at 390, 390 and 390 eV. The structures were scaled by 1.000 for PBEsol and 0.994 for LDA, which brings the pure host to that functional's own volume. HSE06 took the coarser mesh, and its energies add r²SCAN's change from that to the finer one. There is no spin–orbit coupling, and no vibration or temperature. Neighbours are listed out to 2.30 Å, or to 1.22 times the nearest one's distance if that is more.", "known_errors": "Against measured intrinsic, I2 and single Shockley faults in 20 semiconductors, the median error was 10% (6 mJ/m²) in r²SCAN, 11% in HSE06, 18% in PBEsol and 29% in LDA. r²SCAN missed by a factor of 1.7 to 4.6 in ZnO, where it was low, and in GaN, InN, BeO, ZnS and ZnSe, where it was high. Other stackings' energies weren't checked. Cells half as long again moved 14 faults' energies by 1.2 mJ/m² (0.5%) on average, and at most by 9 (2.5%). The effect of strain or of carriers hasn't been checked against measurements.", "fault_energy_mJ_per_m2": {"r2SCAN": 42.2, "HSE06": 38.7, "PBEsol": 30.2, "LDA": 31.8}, "agreement": "The methods agree on the sign. They span 12, or 34% of their mean size.", "at_the_fault_r2SCAN": {"energy_for_each_cell_of_the_plane_meV": 21.7, "area_of_that_cell_ang2": 8.22, "on_the_coarser_mesh_mJ_per_m2": 42.4, "expansion_along_the_normal_ang": 0.009, "layers_by_cubic_or_hexagonal_stacking": "ccccccchccccccccccccchcccccc", "nearest_inequivalent_atoms": [{"element": "C", "height_ang": -4.09, "stacking": "cubic", "neighbours_ang": "3 Si at 1.884, 1 Si at 1.892", "bader_charge_e": -2.9}, {"element": "Si", "height_ang": -3.47, "stacking": "cubic", "neighbours_ang": "3 C at 1.884, 1 C at 1.892", "bader_charge_e": 2.88}, {"element": "C", "height_ang": -1.58, "stacking": "cubic", "neighbours_ang": "3 Si at 1.887, 1 Si at 1.892", "bader_charge_e": -2.9}, {"element": "Si", "height_ang": -0.95, "stacking": "hexagonal", "neighbours_ang": "3 C at 1.887, 1 C at 1.895", "bader_charge_e": 2.88}, {"element": "C", "height_ang": 0.95, "stacking": "hexagonal", "neighbours_ang": "3 Si at 1.887, 1 Si at 1.895", "bader_charge_e": -2.89}, {"element": "Si", "height_ang": 1.58, "stacking": "cubic", "neighbours_ang": "4 C at 1.886", "bader_charge_e": 2.89}, {"element": "C", "height_ang": 3.46, "stacking": "cubic", "neighbours_ang": "4 Si at 1.887", "bader_charge_e": -2.9}, {"element": "Si", "height_ang": 4.09, "stacking": "cubic", "neighbours_ang": "1 C at 1.882, 3 C at 1.888", "bader_charge_e": 2.88}]}, "perfect_crystal_r2SCAN": {"space_group": "F-43m (216)", "unstrained_cell_to_which_the_indices_refer": {"a_ang": 4.356, "b_ang": 4.356, "c_ang": 4.356, "alpha": 90.0, "beta": 90.0, "gamma": 90.0}, "bulk_modulus_at_fixed_shape_and_sites_GPa": 227, "unstrained_gap_eV": 1.72, "atoms": [{"element": "C", "neighbours_ang": "4 Si at 1.886", "bader_charge_e": -2.9}, {"element": "Si", "neighbours_ang": "4 C at 1.886", "bader_charge_e": 2.88}]}, "structure_r2SCAN": {"space_group": "P6_3mc (186)", "cell_ang": [[3.08, 0.0, 0.0], [1.54, 2.668, 0.0], [0.0, 0.0, 70.442]], "atoms_ang": ["Si 0.000 0.000 -0.008", "C 0.000 0.000 1.878", "Si 3.080 1.779 2.507", "C 3.080 1.779 4.393", "Si 1.540 0.889 5.022", "C 1.540 0.889 6.909", "Si 0.000 0.000 7.537", "C 0.000 0.000 9.424", "Si 3.080 1.779 10.050", "C 3.080 1.779 11.940", "Si 1.540 0.889 12.563", "C 1.540 0.889 14.455", "Si 0.000 0.000 15.077", "C 0.000 0.000 16.969", "Si 3.080 1.779 17.599", "C 3.080 1.779 19.494", "Si 0.000 0.000 20.124", "C 0.000 0.000 22.008", "Si 1.540 0.889 22.641", "C 1.540 0.889 24.523", "Si 3.080 1.779 25.156", "C 3.080 1.779 27.038", "Si 0.000 0.000 27.669", "C 0.000 0.000 29.553", "Si 1.540 0.889 30.183", "C 1.540 0.889 32.069", "Si 3.080 1.779 32.698", "C 3.080 1.779 34.584", "Si 0.000 0.000 35.213", "C 0.000 0.000 37.099", "Si 1.540 0.889 37.728", "C 1.540 0.889 39.615", "Si 3.080 1.779 40.243", "C 3.080 1.779 42.130", "Si 0.000 0.000 42.758", "C 0.000 0.000 44.645", "Si 1.540 0.889 45.271", "C 1.540 0.889 47.161", "Si 3.080 1.779 47.784", "C 3.080 1.779 49.676", "Si 0.000 0.000 50.298", "C 0.000 0.000 52.190", "Si 1.540 0.889 52.820", "C 1.540 0.889 54.715", "Si 0.000 0.000 55.345", "C 0.000 0.000 57.229", "Si 3.080 1.779 57.862", "C 3.080 1.779 59.745", "Si 1.540 0.889 60.377", "C 1.540 0.889 62.260", "Si 0.000 0.000 62.890", "C 0.000 0.000 64.775", "Si 3.080 1.779 65.404", "C 3.080 1.779 67.290", "Si 1.540 0.889 67.919", "C 1.540 0.889 69.805"]}, "notes_on_the_results": {"doubts": ["In HSE06 the DFT code warned of excitonic_instability. That is a numerical caution on a cell with little or no gap, and not a finding."]}, "run_times": ["r²SCAN relaxation of the perfect crystal, in the DFT code (2 atoms): 8 s on 8 vCPUs (AMD EPYC).", "r²SCAN relaxation of a fault, with single points of it and of the perfect crystal, in the DFT code (56 atoms): 739 s on 16 vCPUs (AMD EPYC).", "HSE06 single points on r²SCAN's structures, in the DFT code (56 atoms): 498 s on 32 vCPUs (AMD EPYC).", "PBEsol search for the perfect crystal's volume, in the DFT code (2 atoms): 3 s on 8 vCPUs (AMD EPYC).", "PBEsol single points on r²SCAN's structures, in the DFT code (56 atoms): 659 s on 16 vCPUs (AMD EPYC).", "LDA search for the perfect crystal's volume, in the DFT code (2 atoms): 4 s on 8 vCPUs (AMD EPYC).", "LDA single points on r²SCAN's structures, in the DFT code (56 atoms): 504 s on 16 vCPUs (Intel Xeon 6975P-C)."]}